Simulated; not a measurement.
{"formula": "CaZnGeO4", "space_group": "Cmcm", "property": "elastic stiffness", "method": {"name": "r²SCAN, from the stresses under strains of about 1% with the atoms relaxed, at 0 K", "program": "dft", "known_error": "In our tests of r²SCAN on semiconductors and insulators without moments, the bulk modulus was typically 6% from the measured one (167 crystals), and the shear modulus 4%, mostly too high (57)."}, "notes": ["The constants are the independent ones, in Voigt's notation, with x along a and y in the plane of a and b.", "The first three moduli are a polycrystal's, as Hill's means of Reuss's and Voigt's bounds, and they give the sound speeds and the Debye temperature. The hydrostatic bulk modulus is a single crystal's, in the limit of zero pressure. The minimum conductivity is Cahill's estimate of what vibrations alone would carry in the same solid fully disordered, at high temperature, and isn't the crystal's.", "An elastically stable crystal can still have unstable vibrations.", "The remaining notes are on the crystal's structure and ground state.", "The gap in r²SCAN is typically 20 to 30% too narrow, by our tests."], "caution": "Some of these results are doubtful; see the notes after them.", "structure": {"cell": {"a": 6.075, "b": 9.252, "c": 6.37}, "sites": [["Ca", "4a", 0, 0, 0], ["Zn", "4c", 0, 0.3435, 0.25], ["Ge", "4c", 0, 0.6414, 0.25], ["O", "8f", 0, 0.2516, 0.5232], ["O", "8g", 0.2205, 0.5146, 0.25]], "relaxed_in": "r²SCAN", "starting_structure": "a calculated one from the Alexandria database"}, "values": {"bulk_modulus_GPa": 120, "shear_modulus_GPa": 41.0, "young_modulus_GPa": 110, "poisson_ratio": 0.35, "elastically_stable": true, "elastic_constants_GPa": {"C11": 199, "C12": 48.1, "C13": 60.7, "C22": 234, "C23": 92.2, "C33": 265, "C44": 15.7, "C55": 34.8, "C66": 28.7}, "density_g_per_cm3": 4.49, "hydrostatic_bulk_modulus_GPa": 118, "bulk_modulus_bounds_GPa": [118, 122], "shear_modulus_bounds_GPa": [32.9, 49.0], "universal_anisotropy_index": 2.5, "bulk_over_shear_modulus": 2.94, "young_moduli_along_x_y_z_GPa": [182, 198, 220], "linear_compressibilities_along_x_y_z_per_TPa": [3.76, 2.73, 1.96], "longitudinal_sound_speed_km_per_s": 6.24, "transverse_sound_speed_km_per_s": 3.02, "mean_sound_speed_km_per_s": 3.39, "debye_temperature_K": 432, "minimum_lattice_thermal_conductivity_W_per_m_K": 1.2}, "ground_state": {"method": "r²SCAN", "program": "dft", "energy_above_hull_meV_per_atom": 36, "magnetic_order": "none"}, "notes_on_the_results": {"notes": ["The crystal is so anisotropic that its polycrystal's shear modulus, and what follows from that, is only a rough guide."]}, "run_times": {"this_property": ["r²SCAN relaxation in a fixed cell for the elastic constants, 7 runs (14 atoms, 128 k-points): from 7 s (1 step) to 20 s (5 steps) on 16 vCPUs (Intel Xeon), summing to 1.7 min."]}}